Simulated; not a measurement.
{"formula": "La2NiRhO6", "space_group": "P2_1/c", "property": "electric field gradients and quadrupole couplings", "method": {"name": "r²SCAN+U (U = 2.4 eV on Ni)", "program": "our DFT code", "known_error": "In our tests on 74 crystals, none a known magnet or with a U, 83 quadrupole couplings lay typically 10% from the measured ones, but small ones can be far off, and in four salts with nearly degenerate d orbitals Fe's Mössbauer splittings were mostly 1.6 to 3 times too large."}, "notes": ["The gradients are for atoms at rest. Vzz is the tensor's principal value of largest size. A coupling is the size of eQVzz/h, for the isotope's tabulated quadrupole moment Q (Stone, IAEA, INDC(NDS)-0833, 2021). A site's number counts its element's sites in the structure's order.", "The gradient at Ni is less sure than the known error says. In our repeats of gradients over 0.3 × 10²¹ V/m² that passed our other checks, our DFT code's and VASP's sizes differed by over a quarter at 17 of 48 sites of Ni and 12 of 44 of Ir, against 4% of all others.", "The remaining notes are on the crystal's structure and ground state.", "r²SCAN+U can choose the wrong magnetic order, or give one to a crystal that really has none."], "caution": "Some of these results are doubtful; see the notes after them.", "structure": {"cell": {"a": 5.567, "b": 5.636, "c": 9.562, "beta": 125.03}, "sites": [["La", "4e", 0.2377, 0.0455, 0.7484], ["Ni", "2a", 0, 0, 0], ["Rh", "2d", 0.5, 0, 0.5], ["O", "4e", 0.1604, 0.2076, 0.4531], ["O", "4e", 0.2576, 0.7134, 0.4587], ["O", "4e", 0.3353, 0.0164, 0.2533]], "relaxed_in": "r²SCAN+U (U = 2.4 eV on Ni)", "starting_structure": "a calculated one from the Materials Project"}, "values": {"sites": {"La": {"Vzz_1e21_V_per_m2": -10.3, "asymmetry": 0.79, "Vzz_axis": "at 38° to its shortest bond (to O)", "isotope": "139La", "quadrupole_coupling_size_MHz": 51.2, "highest_NQR_line_MHz": 10.2}, "Ni": {"Vzz_1e21_V_per_m2": 1.36, "asymmetry": 0.94, "isotope": "61Ni", "quadrupole_coupling_size_MHz": 5.33, "highest_NQR_line_MHz": 3.03}, "Rh": {"Vzz_1e21_V_per_m2": -16.9, "asymmetry": 0.11}, "O1": {"Vzz_1e21_V_per_m2": 9.81, "asymmetry": 0.08, "isotope": "17O", "quadrupole_coupling_size_MHz": 6.07, "highest_NQR_line_MHz": 1.82}, "O2": {"Vzz_1e21_V_per_m2": 8.94, "asymmetry": 0.41, "isotope": "17O", "quadrupole_coupling_size_MHz": 5.53, "highest_NQR_line_MHz": 1.61}, "O3": {"Vzz_1e21_V_per_m2": 8.8, "asymmetry": 0.36, "isotope": "17O", "quadrupole_coupling_size_MHz": 5.45, "highest_NQR_line_MHz": 1.6}}}, "ground_state": {"method": "r²SCAN+U", "program": "our DFT code", "energy_above_hull_meV_per_atom": 0, "magnetic_order": "antiferromagnetic"}, "notes_on_the_results": {"notes": ["The gradients are those of the magnetic state, whose order, uneven filling of the orbitals or slight distortion can give a site a gradient or an asymmetry that the structure's symmetry forbids. Where it makes a site's atoms differ, the largest is given. Vzz runs from −10.3 to −9.8 at La. An NQR line leaves out the hyperfine field of that order, which would split it.", "Where the asymmetry is near 1, Vzz's sign and axis say little.", "The remaining notes are on the crystal's structure and ground state.", "In its magnetic order, a distortion shifts atoms by up to 0.02 Å, which is averaged out in the structure that is given.", "The electrons with a U may settle in several states, and this is the lowest that a search found in this cell.", "The crystal has moments on Rh, which has no U, and in our tests on such compounds so narrow a gap in r²SCAN+U was typically a seventh of HSE06's.", "The ground state leaves out spin–orbit coupling, which is strong on Rh, and can change or remove the moments, and with them the order and any gap."]}, "run_times": {"this_property": ["Our DFT code, r²SCAN+U single point with electric field gradients (40 atoms, 80 k-points, spin-polarised): 2.8 min on 16 vCPUs (AMD EPYC)."]}}